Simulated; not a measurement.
{"formula": "PbFe12O19", "space_group": "P6_3/mmc", "property": "a calculation that gave no result", "of": "relaxed structure and ground state", "method": {"name": "PBEsol", "program": "VASP 6.6.1", "in_general": "The crystal is relaxed with density functional theory in VASP, a plane-wave PAW code, using PBEsol, a GGA functional, with spin. DFT starts from a learned potential's guess (PET-MAD or PET-OMat) where that lies near the starting structure, and from the starting structure too where the guess goes far. A few collinear magnetic orders are tried wherever a moment survives, and the relaxation keeps the starting symmetry unless such an order lowers it. All this is at 0 K, for perfectly ordered crystals, without zero-point energy, spin–orbit coupling, a Hubbard U or long-range dispersion forces. VASP gives the energies, forces and stresses, and our own optimiser moves the atoms and the cell, with the stress corrected for the finite cutoff."}, "notes": ["Its times may leave out other runs that it had begun."], "structure": {"relaxed_in": null, "starting_structure": "a calculated one from the Materials Project", "before_relaxation": {"space_group": "P6_3/mmc", "cell": {"a": 5.966, "c": 23.222}, "sites": [["Pb", "2c", "1/3", "2/3", 0.25], ["Fe", "2a", 0, 0, 0], ["Fe", "2b", 0, 0, 0.25], ["Fe", "4f", "1/3", "2/3", 0.5269], ["Fe", "4f", "1/3", "2/3", 0.6909], ["Fe", "12k", 0.1678, 0.3356, 0.1085], ["O", "4e", 0, 0, 0.1522], ["O", "4f", "1/3", "2/3", 0.0562], ["O", "6h", 0.8174, 0.6348, 0.25], ["O", "12k", 0.1518, 0.3036, 0.5505], ["O", "12k", 0.4976, 0.9952, 0.1498]]}}, "notes_on_the_results": {"notes": ["It was stopped before it finished."]}, "run_times": {"this_calculation": ["The learned potential PET-OMat, first guess at the structure, which DFT may not use (64 atoms): 9 s on 4 vCPUs (Intel Xeon).", "VASP, PBEsol single point (64 atoms, 9 k-points, spin-polarised, light settings): 1.7 h on 32 vCPUs (AMD EPYC).", "The learned potential PET-OMat, finite-difference Hessian to precondition DFT's relaxation (64 atoms): 12 s on 4 vCPUs (Intel Xeon).", "VASP, PBEsol relaxation, unfinished (64 atoms, 50 k-points, spin-polarised): 5.0 h on 32 vCPUs (AMD EPYC).", "Together these used 214 vCPU-hours."]}}